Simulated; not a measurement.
{"formula": "Cu3Sn", "space_group": "Cmcm", "property": "surface energy and work function", "of": {"face": "(1 1 0)", "termination": "CuSn, with 2 Cu at 0.16 Å, CuSn at 0.54 Å and 2 Cu at 0.70 Å beneath it as cut"}, "method": {"name": "r²SCAN on a slab", "program": "dft", "known_error": "In our r²SCAN tests, work functions were 0.2 eV too low on average and up to 0.7 (37 faces of 16 crystals), and five elements' mean surface energies within 21% of measurement; compounds' are untested."}, "notes": ["The surface stress is rough: in our test on one face of a metal, it went from 0.8 to 1.9 N/m with the mesh and the thickness.", "The cut breaks 31.1 Cu–Sn (2.70 to 2.78 Å) and 27.2 Cu–Cu (2.57 to 2.98 Å) bonds per nm², for the two new faces together.", "The slab is bare and stoichiometric. A learned potential (PET-OMat) chose its cut and starting positions, from which r²SCAN relaxed it, with its middle held. A reconstruction may have been missed, and no other thickness was tried.", "The values leave out spin–orbit coupling.", "The remaining notes are on the crystal's structure and ground state.", "r²SCAN puts grey tin, the reference for Sn, about 0.1 eV per atom too far below white tin, the metal (against the real difference in Mehl et al., arXiv:2010.07168). So a metal's formation energy can be about 0.1 eV too high for each Sn atom, as our fit to measured intermetallics also finds, with a wide scatter. That changes its energy above the hull only where elemental Sn is a competing phase."], "values": {"surface_energy_J_per_m2": 1.12, "work_function_eV": 4.55, "tensile_surface_stress_averaged_over_directions_N_per_m": 1.4, "outer_atoms_move_out_from_slab_middle_A": {"Cu": -0.3, "Sn": 0.06}}, "structure": {"cell": {"a": 5.496, "b": 47.866, "c": 4.269}, "sites": [["Cu", "4c", 0, 0.0301, 0.25], ["Cu", "4c", 0, 0.1291, 0.25], ["Cu", "4c", 0, 0.2295, 0.25], ["Cu", "4c", 0, 0.3298, 0.25], ["Cu", "4c", 0, 0.4306, 0.25], ["Cu", "8g", 0.2366, 0.9843, 0.25], ["Cu", "8g", 0.2429, 0.5843, 0.25], ["Cu", "8g", 0.2451, 0.6845, 0.25], ["Cu", "8g", 0.2464, 0.7846, 0.25], ["Cu", "8g", 0.2486, 0.8845, 0.25], ["Sn", "4c", 0, 0.534, 0.25], ["Sn", "4c", 0, 0.6345, 0.25], ["Sn", "4c", 0, 0.7346, 0.25], ["Sn", "4c", 0, 0.8344, 0.25], ["Sn", "4c", 0, 0.9335, 0.25]], "relaxed_in": "r²SCAN", "starting_structure": "a measured one from the Crystallography Open Database", "slab": {"atoms": 80, "thickness_A": 10.9, "surface_cell": {"a": 4.27, "b": 24.09, "gamma": 90.0}}}, "ground_state": {"method": "r²SCAN", "program": "dft", "energy_above_hull_meV_per_atom": 31, "magnetic_order": "none"}, "notes_on_the_results": {"notes": ["Another cut of this face gives 1.11 J/m²."]}, "run_times": {"this_property": ["The learned potential PET-OMat, first guess at the structure, which DFT may not use (40 atoms): 8 s on 4 vCPUs (AMD EPYC).", "The learned potential PET-OMat, screening and relaxations of candidate slabs, 3 runs (at most 112 atoms): from 98 s to 3.0 min (both of those: 1 face) on 16 vCPUs, summing to 6.7 min.", "r²SCAN relaxation in a fixed cell, 5 runs (cell with vacuum): from 4.0 min (40 atoms, 63 k-points, 4 steps) to 1.9 h (80 atoms, 18 k-points, 4 steps) on 16 vCPUs, summing to 4.5 h.", "r²SCAN single point, 8 runs: from 1.8 min (40 atoms, 130 k-points, cell with vacuum) to 42 min (80 atoms, 39 k-points, cell with vacuum) on 16 vCPUs, summing to 2.3 h.", "Together these used 110 vCPU-hours.", "These runs were for 5 cuts of its faces together."]}}